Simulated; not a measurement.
{"formula": "NaGdTiO4", "space_group": "P4/nmm", "property": "altermagnetism and spin splitting", "method": {"name": "r²SCAN", "program": "dft", "known_error": "Its classing of a given order agreed with a second analysis for all 137 antiferromagnets in our tests, so it is as sure as the calculated order and structure."}, "notes": ["These values belong to the calculated collinear order, which may well not be the real one, and another order would have others.", "The remaining notes are on the crystal's structure and ground state.", "A real form can lie above another if it is made at high pressure or temperature. DFT can also misrank two forms, as r²SCAN puts rutile above anatase, and hcp Co above bcc.", "The gap in r²SCAN is typically 20 to 30% too narrow, by our tests.", "r²SCAN can choose the wrong magnetic order, or give one to a crystal that really has none."], "structure": {"origin_choice": 2, "cell": {"a": 3.7, "c": 12.826}, "sites": [["Na", "2c", 0.25, 0.25, 0.0828], ["Gd", "2c", 0.25, 0.25, 0.3939], ["Ti", "2c", 0.25, 0.25, 0.7678], ["O", "2c", 0.25, 0.25, 0.5672], ["O", "2c", 0.25, 0.25, 0.9044], ["O", "4f", 0.75, 0.25, 0.2709]], "relaxed_in": "r²SCAN", "starting_structure": "a calculated one from the Materials Project"}, "values": {"is_altermagnet": false, "largest_spin_moment_within_a_sphere_μB": 6.84}, "ground_state": {"method": "r²SCAN", "program": "dft", "energy_above_hull_meV_per_atom": 21, "magnetic_order": "antiferromagnetic"}, "notes_on_the_results": {"notes": ["In the calculated order, spins are parallel out to 3.70 Å, and opposed in all of the Gd–Gd pairs at 3.78 Å and in none at 5.23 Å. The real crystal's pattern can be another.", "It isn't an altermagnet, since an inversion takes one spin's atoms to the other's, which makes the two spins' bands the same at every k-point. None of the orders that were searched is one.", "The remaining notes are on the crystal's structure and ground state.", "Another structure of this formula, one from the Materials Project in space group Pbcm, lies 7 meV per atom below the crystal."]}}